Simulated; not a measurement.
{"formula": "ZnInGaO4", "space_group": "R3m", "property": "point defect", "of": {"defect": "Si on O's site", "site": ["O", "3a", 0, 0, 0.9235]}, "method": {"name": "r²SCAN supercell at one k-point, searched from several starting structures in PBEsol, corrected for its size, and set against HSE06's band edges, with the energies of the states that are stable or nearly so from a larger supercell of 175 atoms", "program": "VASP 6.6.1, with our DFT code for the band edges and the permittivity, and pydefect 0.10.1 for the correction", "known_error": "This sort of defect wasn't checked systematically, but donors' levels deeper than 0.1 eV were 0.4 eV from measured ones on average, and anion vacancies' 0.6 eV; formation energies were 0.5 eV off for Schottky and Frenkel pairs, nearly all in halides, and a like calculation of neutral oxygen vacancies was 0.8 eV off; those tests had no larger supercell."}, "notes": ["The remaining notes are on the crystal's structure and ground state.", "The gap of an oxide of Zn, Cd, In or tetravalent Sn in r²SCAN is often half the real one."], "caution": "Some of these results are doubtful; see the notes after them.", "structure": {"cell": {"a": 3.311, "c": 25.764}, "sites": [["Zn", "3a", 0, 0, 0], ["In", "3a", 0, 0, 0.2157], ["Ga", "3a", 0, 0, 0.4316], ["O", "3a", 0, 0, 0.0977], ["O", "3a", 0, 0, 0.3553], ["O", "3a", 0, 0, 0.5074], ["O", "3a", 0, 0, 0.9235]], "relaxed_in": "r²SCAN", "starting_structure": "a calculated one from the Materials Project"}, "values": {"host_band_gap_eV": 3.01, "stable_charges": [4, 3], "further_charges_may_be_stable": true, "transition_levels": [{"charges": "+4/+3", "above_valence_band_eV": null, "below_conduction_band_eV": null}], "formation_energy_with_fermi_level_at_valence_band_top_eV": {"+4": -5.44, "+3": null}, "formation_energy_with_fermi_level_in_mid_gap_eV": null, "growth_for_these_energies": {"favours_the_defect": "most", "chemical_potentials_from_elements_at_0_K_eV": {"Si": -3.16, "O": -3.07}, "in_equilibrium_with": ["the phases into which the crystal would decompose, in its place", "solid In₂O₃ from the Materials Project", "solid ZnO from the Materials Project", "solid InO from Alexandria", "solid Zn₂SiO₄ from the Materials Project"]}}, "ground_state": {"method": "r²SCAN", "program": "our DFT code", "energy_above_hull_meV_per_atom": 22, "magnetic_order": "none"}, "notes_on_the_results": {"notes": ["Charges from +4 to −2 were calculated, in a supercell of 63 atoms whose images lie 9.9 Å apart. There, at one mean-value k-point, away from Γ, VASP relaxed 101 defect structures with PBEsol, and then, with r²SCAN, the best at each charge that the defect held. A relaxation stops, often at its first step in the second functional, once it is predicted to gain under 4 meV more in the first or 8 meV in the second, and that gain is counted. One that runs out of steps may have up to 50 meV left. The size correction (after Kumagai and Oba) uses a static permittivity of 9.4 to 13.0 by axis. Each of three sites of O had its own search through the charges. The numbers here are for the site O4, on which the defect costs least in r²SCAN, to within 0.05 eV, at a charge of +2. Of the four sites that O has, only three were calculated.", "Aligned by the mean electrostatic potential, HSE06's valence-band top lies 0.96 eV below r²SCAN's, and its conduction-band bottom 0.29 eV above r²SCAN's, whose gap is 1.76 eV with the supercell's settings. Unless it is said below, a deep level stays put while those edges move, so its depth changes by that edge's shift.", "With r²SCAN, VASP also relaxed the states that are stable or nearly so in a larger supercell, of 175 atoms whose images lie 12.8 Å apart, and corrected them likewise. That changed their energies by −0.02 eV at +4 and +0.21 eV at +2. The results include those changes, while the structures and any other state's energy are the first cell's. Counting from the valence-band top, the first cell alone gave (+4/+3) not settled; (+3/+1) not settled; (+1/0) shallow, about 0.029 eV from the conduction-band bottom by a hydrogen-like model.", "The level (+4/+3) isn't settled: at a charge of +3, no state was found that holds its electron, but with a calculated band mass of 0.23 free-electron masses that would be bound too tightly for a hydrogen-like model. It isn't known whether the defect can turn negative.", "At a charge of +4, it has 4 O at 1.62 to 1.69 Å, where O had 1 Zn at 1.97 Å and 3 In at 2.19 Å (of which 1 Zn is now 5.17 Å away and 3 In are now 2.78 to 3.63 Å away), and lies 3.1 Å off the site, and one In atom has moved 1.5 Å off its site.", "At a charge of +2 it or the atoms near it can rearrange, but the best such structure that was found misses being stable by 0.41 eV where it comes nearest: it has 3 O at 1.63 to 1.69 Å and 1 In at 2.38 Å, where O had 1 Zn at 1.97 Å and 3 In at 2.19 Å (of which 1 Zn is now 2.86 Å away and 2 In are now 3.72 to 3.96 Å away), and lies 2.3 Å off the site, and one In atom has moved 0.9 Å off its site.", "These energies put the crystal 22 meV per atom above its competing phases of other formulas, which is within the functional's error, so it is taken as level with them, which narrows the chemical potentials' range or fixes them.", "The levels on the other sites are only for information, and are from r²SCAN's energies in the first supercell, counted from HSE06's valence-band top. On O1 it costs 1.40 eV more in mid-gap, and has (+4/+2) at 2.26 eV; (+2/+1) not settled; (+1/0) not settled. On O2 it costs 0.62 eV more in mid-gap, and has (+4/+3) not settled; (+3/+2) not settled; (+2/+1) not settled; (+1/0) not settled, though that isn't settled. On O2 the levels aren't settled, since at a charge of +4 and +2 the whole cell rearranged. Started from the same rearrangement, the perfect supercell gains nothing that matters in PBEsol, so the rearrangement is the defect's own, and reaches too far for this cell. So a lower state on another site may have been missed.", "These further numbers aren't settled. By r²SCAN's own states, at +4, +3, +2, +1, 0, −1 and −2, the metastable (+3/+2) lies 1.30 eV below the conduction-band bottom, (+4/+2) lies 0.05 eV below the conduction-band bottom, (+1/0) lies 0.26 eV inside the conduction band, (+2/+1) lies 0.90 eV inside the conduction band and (+4/+3) lies 1.21 eV inside the conduction band. A carrier in a wide orbital is counted from its band edge there, and moves with it from r²SCAN to HSE06. The energy of so spread an electron depends on the cell. At its one k-point, the perfect crystal's lowest empty level lies 0.97 eV above the conduction-band bottom.", "Whether a charge more negative than +3 is stable isn't known, since that turns on an energy that this method can't give.", "These numbers aren't settled, and are only for information. With the Fermi level at the valence-band top, the formation energy came out at −2.68 eV or less at a charge of +3, 0.08 eV or less at +2, 2.98 eV or less at +1, 5.96 eV or less at 0, 11.58 eV at −1 and 15.05 eV at −2. A bound isn't a run's energy, but that of the next charge with a weakly bound carrier added. In mid-gap the formation energy came out at 0.58 eV.", "O₂ is taken as no richer than at 1000 K and 1 bar, and all else is at 0 K. With the Fermi level less than 1.36 eV above the valence-band top its energy is below zero, so it would form until it had pushed the Fermi level back.", "The size correction reaches 3.2 eV in the first supercell, so the energy at a charge of +4 is less sure. No charge more positive than +4 was calculated, though it may reach one, so a level may be missing, and the formation energy too high. At a charge of +4 it has moved so far that it is really an interstitial beside a vacancy. Only the nearest neighbours are listed, so longer bonds may be left out. An element's sites are numbered in the order in which the structure lists them. HSE06 often makes so wide a gap too narrow, by a few tenths of an eV or, in the widest, by over 2 eV, so levels may lie further from one edge or both than is given, and one just inside the true gap may be missed. The edges' error also passes into the formation energies of charged states, and of those with a shallow or localised carrier.", "This defect has settled charges or levels only in r²SCAN, so no other functional confirms them."]}, "run_times": {"this_property": ["Our DFT code, r²SCAN single point (7 atoms, 121 k-points): 4 s on 4 vCPUs (AMD EPYC).", "Our DFT code, HSE06 single point with band energies (7 atoms, 121 k-points, bands at 3 k-points): 31 s on 16 vCPUs (AMD EPYC).", "Our DFT code, r²SCAN single point with band energies (7 atoms, 432 k-points, bands at 4 k-points): 5 s on 4 vCPUs (AMD EPYC).", "Our DFT code, r²SCAN DFPT Γ-point phonons, permittivity and Born charges with their ground state (7 atoms, 256 k-points, further k-points of its own for the field's response): 15 s on 16 vCPUs (AMD EPYC).", "pydefect, finite-size charge corrections, 105 runs: 2 to 4 s each on 4 vCPUs (AMD EPYC), summing to 4.6 min.", "Its runs, timed or not, include those on the perfect crystal, and any on an element, but not those behind its hull of competing phases."]}}